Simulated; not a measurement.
{"formula": "NaPbBiO3", "space_group": "P2_1/m", "property": "refractive index and optical absorption", "method": {"name": "r²SCAN+rVV10 by independent particles, moved to HSE06's gap, without excitons, local fields, phonons or spin–orbit coupling", "program": "dft", "known_error": "In our tests on 54 crystals with direct gaps over 1.2 eV, it missed the refractive index measured below the gap by 3% on average, while Abbe numbers were about a quarter too high, and absorption near the edge was often only half the measured."}, "notes": ["Local fields would lower the index and the absorption most for light polarised perpendicular to its layers. In our tests on four layered semiconductors, that index less the one within the layers was 0.2 to 0.6 too high, so a large birefringence may be half the real one, and a small one many times too small or of the wrong sign. If p, d or f levels of Pb and Bi form a band edge, spin–orbit coupling mixes them, which can brighten a weak or forbidden transition, though not one that parity forbids, and can shrink the spread between polarisations.", "The onsets share the error of HSE06's gap. In our tests on 56 compounds of Tl, Pb or Bi, HSE06 without spin–orbit coupling missed the measured gap by 0.5 eV on average, and was usually too wide.", "Coordinates of k are in the reciprocal axes of the conventional cell.", "The remaining notes are on the crystal's structure and ground state.", "Without spin–orbit coupling, a wide gap in r²SCAN+rVV10 of an oxide of Bi is typically within about 10% of the measured edge of absorption.", "With spin–orbit coupling a gap in r²SCAN+rVV10 is usually too narrow, so it needn't be nearer the real one than the gap without."], "caution": "Some of these results are doubtful; see the notes after them.", "structure": {"cell": {"a": 7.609, "b": 3.39, "c": 8.025, "beta": 99.2}, "sites": [["Na", "2e", 0.1821, 0.25, 0.4887], ["Pb", "2e", 0.5341, 0.25, 0.7989], ["Bi", "2e", 0.8794, 0.25, 0.1581], ["O", "2e", 0.3411, 0.25, 0.9809], ["O", "2e", 0.6858, 0.25, 0.3168], ["O", "2e", 0.9909, 0.25, 0.688]], "relaxed_in": "r²SCAN+rVV10", "starting_structure": "a calculated one from the Alexandria database"}, "values": {"refractive_index_at_long_wavelengths": 2.28, "electronic_permittivity": 5.21, "refractive_index_at_589_nm": 2.41, "refractive_index_at_589_nm_by_polarisation": {"at 28° from c": 2.28, "at 37° from a": 2.41, "along b": 2.52}, "birefringence_at_long_wavelengths": 0.189, "birefringence_at_589_nm": 0.234, "abbe_number": 13, "onset_of_direct_absorption_at_1_per_μm_eV": 3.2, "onset_above_band_gap_eV": 0.09, "onset_of_direct_absorption_at_10_per_μm_eV": 3.86, "direct_absorption_at_589_nm_per_μm": 0, "efficiency_of_an_ideal_solar_cell_0.5_μm_thick_by_direct_absorption_percent": 2.5}, "ground_state": {"method": "r²SCAN+rVV10", "program": "dft", "energy_above_hull_meV_per_atom": 48, "magnetic_order": "none"}, "notes_on_the_results": {"notes": ["Every transition is moved up by 0.62 eV, which makes the least direct gap 3.17 eV, as in HSE06. The band gap in HSE06 is 3.11 eV, and without phonons nothing is absorbed between the two.", "The transition across r²SCAN+rVV10's least direct gap, at a point near k = (0.3, 0, −0.08), is weak: its Kane energy 2|p|²/m is 0.27 eV, as a mean over polarisations. The first transition at that point whose mean Kane energy is 1 eV or more lies 0.61 eV higher.", "Some polarisation reaches 1 per μm at 3.17 eV, and at 3.81 eV all of them do, a spread of 0.65 eV. The first polarisation lies nearly perpendicular to the ab plane and the last along b, 90° apart.", "Up to 10 eV, the mean ε₂, smoothed by 0.1 eV, has peaks of 5.4 at 4.2 eV, 7.6 at 4.8 eV and 6.1 at 7.3 eV.", "Sunlight (AM1.5G) offers 1.3 mA/cm² above the band gap of 3.11 eV, of which a film 500 nm thick on a mirror, with no reflection at its front, absorbs 1.0 by direct transitions. With only the radiative loss of a perfect absorber with that gap, a film's efficiency would be 2.5%.", "Spin–orbit coupling, which is left out, narrows the least direct gap by 0.17 eV, and may move the onsets by as much."]}, "run_times": {"this_property": ["HSE06 single point with band energies (12 atoms, 48 k-points, bands at 9 k-points): 27 s on 16 vCPUs (Intel Xeon).", "r²SCAN+rVV10 single point with independent-particle optics (12 atoms, 80 k-points, 98 bands, k·p interpolation between the k-points): 68 s on 4 vCPUs (Intel Xeon).", "r²SCAN+rVV10 single point with independent-particle optics (12 atoms, 80 k-points, 1 k-point for the optics, 21 empty bands): 33 s on 4 vCPUs (Intel Xeon).", "Together these used 14 vCPU-minutes."]}}